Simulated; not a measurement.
{"formula": "Sr2Pd2Pb", "space_group": "C2/c", "property": "optical response and colour of a metal", "method": {"name": "r²SCAN", "program": "dft", "known_error": "In our tests on 21 metals, its reflectance near 633 nm missed the measured one by 4 percentage points in the median, but by 19 to 28 in copper, TiN and AuAl₂, and in an earlier test by 38 in VN."}, "notes": ["The spectrum is that of independent particles, without local fields or spin–orbit coupling. The free electrons' damping isn't calculated, but taken as 0.1 eV. The transitions between bands are smeared by 0.1 eV, and their lifetimes, which would smooth peaks and dips, are left out.", "A reflectance is a flat surface's at normal incidence, and the colour is that of its mirror reflection in daylight. They and ε are means over polarisations. The film is free-standing and has that mean ε, and the sunlight is AM1.5G. The sphere is far smaller than the wavelength, and a value for a range is a mean over photon energy.", "The lowest plasmon is taken as the first energy at which ε₁ rises through zero with an ε₂ under 2, or under 5 if that zero is sharp. The strongest peak of energy loss can lie far higher. Over 8 eV ε₁ often grazes zero, so the plasmon can be many eV wide, and another zero could have counted. Its energy hasn't been tested against measurement."], "structure": {"cell": {"a": 10.544, "b": 5.991, "c": 8.557, "beta": 103.82}, "sites": [["Sr", "8f", 0.1481, 0.1484, 0.1476], ["Pd", "8f", 0.1365, 0.3628, 0.4953], ["Pb", "4e", 0, 0.6445, 0.25]], "relaxed_in": "r²SCAN", "starting_structure": "a calculated one from the Open Quantum Materials Database"}, "values": {"unscreened_plasma_energy_of_free_electrons_eV": 2.71, "least_unscreened_plasma_energy_over_polarisations_eV": 2.41, "polarisation_of_plasmon_and_onset": "in the direction in which the crystal conducts best", "lowest_plasmon_eV": 10.65, "interband_onset_eV": null, "reflectance_percent": {"450 nm": 44, "550 nm": 51, "633 nm": 54, "650 nm": 54}, "permittivity_at_633_nm": {"ε1": -3.3, "ε2": 14}, "interband_ε2": {"0.5 eV": 66, "0.75 eV": 28, "1 eV": 23, "1.25 eV": 24, "1.5 eV": 18, "2 eV": 13, "3 eV": 7.2, "5 eV": 4.5}, "plasmonic_quality_−ε1/ε2_at_633_nm": 0.24, "colour_CIELAB": {"L*": 77, "a*": -1, "b*": 7, "C*": 7}, "sunlight_absorbed_by_an_opaque_piece_percent": 45, "daylight_through_a_10_nm_film_percent": 37, "width_of_hyperbolic_range_eV": 0.0, "absorption_of_a_small_sphere_in_water_um2_per_um3": {"400 to 700 nm": 27, "700 to 1350 nm": 6.5}, "mean_interband_ε2_from_800_to_2500_nm": 28}, "ground_state": {"method": "r²SCAN", "program": "dft", "energy_above_hull_meV_per_atom": 18, "magnetic_order": "none"}, "notes_on_the_results": {"notes": ["The free electrons' plasma energy is 2.71 eV (3.2 at 5° from c, 2.4 along b and 2.4 nearly perpendicular to the bc plane). The plasmon is given for light polarised in the direction in which the crystal conducts best. That polarisation's ε₁ first rises through zero at 3.23 eV, but with an ε₂ of 4.6 that is too damped to count as a plasmon. With such a loss a zero counts only if its width is under a fifth of its energy, and this one's width is 1.28 eV. The lowest zero that is sharp, or has little loss, is the plasmon at 10.65 eV.", "Up to 8 eV, the mean ε₂ of the transitions between bands has a local peak of 8.2 at 4.3 eV. For light polarised in the direction in which the crystal conducts best, the ε₂ of the transitions between bands is already over 1 at 0.3 eV, the lowest energy that is looked at, so no onset is given. A clear window, in which it stays under 1 just above the plasmon, is looked for only where the plasmon lies under 5 eV.", "At 633 nm, by axis, ε is −8.7 + 12i at 12° from c, −0.77 + 13i at 26° from a and −0.31 + 16i along b. Depending on the polarisation, the reflectance runs from 49 to 63%, a contrast of 13 points by the unrounded values.", "The absorption of a small sphere of it in water has no strong, clear peak between 0.5 and 5 eV, but rises to 96 μm² per μm³ by 5 eV. The sphere's plasmon needs ε₁ near −3.5 and a small ε₂.", "From 0.81 eV to 1.94 eV, ε₁ is negative for one polarisation and positive for another, and that is the widest of several such stretches. But to count as hyperbolic it has to be larger in size than ε₂ in both, and no such range is 0.05 eV wide. Within that stretch it comes nearest at 0.98 eV, where ε is −16 + 31i at 21° from c and 8.4 + 17i along b."]}, "run_times": {"this_property": ["r²SCAN single point with independent-particle optics (10 atoms, 240 k-points, 184 bands, k·p interpolation between the k-points): 97 s on 16 vCPUs (Intel Xeon)."]}}